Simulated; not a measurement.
{"formula": "Ba2GeSb4S10", "space_group": "P4_2/mbc", "property": "band gap", "method": {"name": "HSE06, without phonons or spin–orbit coupling, but for the values that name the coupling", "program": "dft", "known_error": "In our tests on 150 semiconductors to which it gave 1 to 4 eV, HSE06 missed the measured gap by 0.3 eV on average, and was up to about 1 eV too narrow in ionic ones."}, "notes": ["The change that spin–orbit coupling makes to the gap is from HSE06 made self-consistent with it."], "structure": {"cell": {"a": 11.393, "c": 13.569}, "sites": [["Ba", "8g", 0.2334, 0.7334, 0.25], ["Ge", "4b", 0, 0, 0.25], ["Sb", "8h", 0.039, 0.845, 0], ["Sb", "8h", 0.1309, 0.4126, 0], ["S", "8h", 0.2306, 0.7437, 0], ["S", "16i", 0.0192, 0.1531, 0.3492], ["S", "16i", 0.021, 0.3185, 0.1335]], "relaxed_in": "r²SCAN+rVV10", "starting_structure": "a measured one from the Crystallography Open Database"}, "values": {"band_gap_eV": 1.85, "gap_type": "direct", "valence_top_at": "Γ", "conduction_bottom_at": "Γ", "least_direct_gap_eV": 1.85, "band_gap_with_spin_orbit_eV": 1.84, "least_direct_gap_with_spin_orbit_eV": 1.84}, "ground_state": {"method": "r²SCAN+rVV10", "program": "dft", "energy_above_hull_meV_per_atom": 0, "band_gap_eV": 1.41, "band_gap_with_spin_orbit_eV": 1.4, "magnetic_order": "none"}, "run_times": {"this_property": ["HSE06 single point with band energies (68 atoms, 2 k-points, bands at 4 k-points): 64 s on 32 vCPUs (AMD EPYC).", "HSE06 single point (68 atoms, 2 k-points): 24 s on 32 vCPUs (AMD EPYC).", "HSE06+SOC single point (68 atoms, 2 k-points): 2.2 min on 32 vCPUs (AMD EPYC).", "Together these used 1.9 vCPU-hours."]}}